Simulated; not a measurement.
{"formula": "Hf3Pt12Cu", "space_group": "P4/mmm", "property": "plasma frequency and Fermi velocity", "method": {"name": "r²SCAN", "program": "The DFT code and BoltzTraP2 26.3.1", "known_error": "In our tests on 28 metals, its plasma frequencies missed the measured ones by 13% in the median and were mostly too high, most of all in the magnets Fe and FeSn, at 1.7 and 2.6 times the measured."}, "notes": ["BoltzTraP2 interpolated the bands from 10008 irreducible k-points. The sums over the Fermi surface are at 300 K, without spin–orbit coupling. The plasma frequency is Drude's, unscreened. All electrons are taken to have one mean free path λ, which isn't calculated. Correlations that make electrons heavier are left out."], "structure": {"cell": {"a": 3.983, "c": 15.812}, "sites": [["Hf", "1a", 0, 0, 0], ["Hf", "2g", 0, 0, 0.2585], ["Pt", "1c", 0.5, 0.5, 0], ["Pt", "1d", 0.5, 0.5, 0.5], ["Pt", "2h", 0.5, 0.5, 0.2526], ["Pt", "4i", 0, 0.5, 0.1268], ["Pt", "4i", 0, 0.5, 0.3797], ["Cu", "1b", 0, 0, 0.5]], "relaxed_in": "r²SCAN", "starting_structure": "a calculated one from the Alexandria database"}, "values": {"plasma_frequency_eV": 3.32, "rms_fermi_velocity_1e5_m_per_s": 3.54, "resistivity_times_mean_free_path_1e-16_ohm_m2": 18.1, "lowest_plasma_frequency_eV": 1.92, "highest_plasma_frequency_eV": 3.83, "resistivity_times_mean_free_path_along_best_axis_1e-16_ohm_m2": 13.5, "resistivity_times_mean_free_path_along_worst_axis_1e-16_ohm_m2": 57.9}, "ground_state": {"method": "r²SCAN", "program": "dft", "energy_above_hull_meV_per_atom": 0, "magnetic_order": "none"}, "notes_on_the_results": {"notes": ["The plasma frequency is 3.83 eV in the ab plane and 1.92 along c, with a root mean square of 3.32. On their own k-mesh, these sums have 0.53 states per eV and atom at the Fermi level.", "The resistivity times λ is 13.5 × 10⁻¹⁶ Ω m² in the ab plane and 57.9 along c, with a harmonic mean of 18.1."]}, "run_times": {"this_property": ["r²SCAN single point with band energies, 32 runs (16 atoms, 196 k-points): from 18 s (bands at 44 k-points) to 1.9 min (bands at 715 k-points) on 16 vCPUs, summing to 32 min.", "BoltzTraP2, band interpolation and Boltzmann transport, 5 runs (16 atoms, 10 bands): from 4 s (44 irreducible k-points) to 19 s (1,356 irreducible k-points) on 4 vCPUs (AMD EPYC), summing to 39 s.", "BoltzTraP2, band interpolation and Boltzmann transport, 2 runs (16 atoms, 10 bands): 79 s (3,750 irreducible k-points) and 9.0 min (10,008 irreducible k-points) on 32 vCPUs (Intel Xeon).", "Together these used 14 vCPU-hours."]}}